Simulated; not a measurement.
{"material": "amorphous HfAl₂O₅", "defect": "interstitial H", "method": "These results are calculated by density functional theory, in the hybrid HSE06 unless a key names another functional. The film is modelled by 6 periodic cells, with no surface, which were chosen from 8 for a low energy and a wide gap. First the learned potential PET-MAD-S 1.6 quenched them from the melt at about 70 K/ps, with springs to keep hot anions from pairing. r²SCAN then aged each by keeping whichever of over 100 local disturbances lowered it, and r²SCAN+rVV10 relaxed it to zero stress. Plain r²SCAN then relaxed its atoms once more. Each site is a random hollow of a cell. The film only relaxes about the defect, and isn't melted or annealed with it, so an impurity that was there during growth may be bonded otherwise. The search can move the defect by a bond or more, and to another place at each charge. Our plane-wave PAW DFT code relaxed each charge at fixed volume and spin, first in r²SCAN (500 eV) from distorted starts and from the neighbouring charges' structures, and then in HSE06 (450 eV) from the best of those, at the k-point (¼, ¼, ¼), with Γ too for the band edges. Spin–orbit coupling and zero-point motion are left out. Charged cells have Kumagai and Oba's correction, and vertical levels that of Gake et al., both in our own code, with the film's dielectric constants from perturbation theory in r²SCAN, at Γ in one to three of its cells.", "known_error": "In our tests, mostly on vacancies, H and main-group guests in oxides and nitrides, a site's thermodynamic level in HSE06 moved by 0.05 eV in VASP at the same structures (root mean square), by 0.2 in a cell four times as large, and by 0.2 with 60% more starts, which moved a mean of six sites by 0.1. Most hardly moved, and a few by 1 eV or more. Those starts moved HSE06's vertical levels by 0.4 eV, and formation energies in both HSE06 and r²SCAN by 0.2, apart from two sites in Si₃N₄. Where we compared them, HSE06's gaps of such cells lay from about 1.5 eV under measured ones (SiO₂ and AlN) to about 1 over (Nb₂O₅), so whether a level near an edge is in a real film's gap isn't settled.", "check_against_measurements": "In HSE06, eleven vertical levels in amorphous oxides were 0.9 eV from measured absorption, photoemission and detrapping energies (root mean square), which misses our bar of 0.6, though an absorption also has the attraction that these leave out. The error in a change was 1.2 eV, against 2.1 for predicting none. HSE06's thermodynamic levels in two silicate glasses failed against redox potentials in melts: under 80% of pairs were in order, and changes were worse than predicting none. A melt compensates each charge and these cells don't, and the errors follow the defect's charge, by about 1 eV for each unit.", "definitions": "A level is the Fermi level at which two relaxed charges are equal in energy, whatever barrier lies between them. A vertical level keeps the atoms of its first charge, and has no attraction between electron and hole. Each method's edges are its own highest filled and lowest empty levels of the same cell with nothing added. They can be tail states, and they and the film's own traps can lie on the miscoordinated atoms that a fast quench leaves. U is the level at which a charge gains an electron less that at which it loses one. It is given only at sites where every carrier is on or beside the defect, so its mean needn't be the difference of the mean levels. A carrier counts as spread if under about half of it lies in a sphere of 15 atoms' volume. So small a cell can't hold a shallow, hydrogen-like state. A state with no unpaired electron is spin-restricted. Each method has its own state of each charge, which is the lowest that it found, except that one with a spread carrier has to be 0.7 eV lower to count, and one with a carrier trapped elsewhere 0.5 eV. Charges that weren't tried can be lower, as the film itself can trap further carriers. A bond is any contact within 0.45 Å of the covalent radii's sum that no third atom bridges at over 80°. Formation energies have the Fermi level at the method's own valence edge, and exchange atoms with H₂ molecules. They leave out what the glass itself gained, where undoing the defect shows a gain. An atom's spin or share is that in its Voronoi cell.", "charges_tried": ["+1", "0", "−1"], "site": "6 of 12", "place_angstrom": [3.75, 9.68, 3.94], "the_host_cells_atoms_by_number_of_bonds_in_r2scan": {"Al": {"4": 12, "5": 16}, "Hf": {"5": 1, "6": 6, "7": 6, "8": 1}, "O": {"2": 1, "3": 59, "4": 10}}, "structure_before_relaxing_made_from_the_r2scan_host": {"lattice_angstrom": [[10.791, 0.1, -0.042], [0.098, 10.955, 0.252], [-0.041, 0.252, 10.757]], "positions_angstrom": {"Al1": [6.26, 1.24, 0.0], "Al2": [2.2, 8.17, 2.0], "Al3": [8.25, 2.68, 8.55], "Al4": [1.73, 4.39, 8.65], "Al5": [5.03, 7.85, 1.93], "Al6": [6.22, 3.87, 6.17], "Al7": [8.32, 8.06, 10.44], "Al8": [5.21, 2.36, 2.54], "Al9": [2.79, 6.66, 9.93], "Al10": [5.79, 10.55, 2.61], "Al11": [7.37, 8.32, 4.0], "Al12": [9.44, 3.88, 0.47], "Al13": [7.8, 1.38, 5.52], "Al14": [8.97, 5.98, 2.09], "Al15": [10.79, 7.15, 8.44], "Al16": [3.87, 10.4, 11.01], "Al17": [1.21, 5.73, 1.28], "Al18": [8.58, 11.52, 2.58], "Al19": [5.78, 8.23, 9.68], "Al20": [8.44, 5.61, 4.8], "Al21": [10.71, 4.69, 6.47], "Al22": [3.26, 4.06, 3.18], "Al23": [4.01, 8.1, 4.74], "Al24": [6.09, 8.08, 6.47], "Al25": [4.8, 5.66, 8.22], "Al26": [1.66, 9.48, 9.8], "Al27": [0.92, 7.46, 5.62], "Al28": [5.47, 5.59, 3.84], "Hf29": [10.23, 8.89, 2.64], "Hf30": [9.37, 9.44, 5.95], "Hf31": [7.17, 10.64, 8.34], "Hf32": [10.33, 0.57, 7.71], "Hf33": [10.05, 2.88, 3.55], "Hf34": [2.32, 0.38, 2.7], "Hf35": [3.43, 1.25, 8.37], "Hf36": [2.83, 5.14, 5.9], "Hf37": [5.97, 4.76, 0.58], "Hf38": [10.67, 1.09, 0.13], "Hf39": [4.91, 0.54, 5.57], "Hf40": [1.71, 1.91, 5.59], "Hf41": [2.41, 3.09, 0.57], "Hf42": [7.77, 5.65, 8.47], "O43": [0.86, 5.72, 5.5], "O44": [2.72, 6.77, 0.94], "O45": [7.21, 1.45, 9.35], "O46": [5.57, 7.2, 4.8], "O47": [9.09, 5.53, 6.43], "O48": [10.81, 8.14, 6.98], "O49": [5.6, 0.9, 3.52], "O50": [2.68, 7.49, 5.71], "O51": [5.9, 4.79, 9.34], "O52": [7.29, 10.73, 6.12], "O53": [8.58, 4.13, 9.64], "O54": [1.34, 9.62, 2.91], "O55": [8.56, 1.6, 7.09], "O56": [5.67, 6.25, 2.12], "O57": [6.11, 2.66, 1.03], "O58": [10.48, 11.08, 5.95], "O59": [9.45, 4.78, 3.56], "O60": [13.15, 9.38, 0.61], "O61": [-0.23, 8.3, 4.61], "O62": [5.24, 0.49, 7.6], "O63": [3.12, 10.33, 9.27], "O64": [6.23, 6.52, 7.42], "O65": [3.43, 2.3, 2.33], "O66": [1.74, 5.21, 10.32], "O67": [4.63, 0.95, 10.21], "O68": [6.18, 8.89, 2.85], "O69": [10.48, 3.11, 5.49], "O70": [4.88, 9.38, 5.66], "O71": [2.99, 0.43, 4.6], "O72": [7.94, 4.74, 1.31], "O73": [0.72, 7.22, 2.28], "O74": [6.04, 8.93, 8.05], "O75": [3.65, 8.19, 3.02], "O76": [0.9, 1.64, 3.52], "O77": [6.84, 4.92, 4.86], "O78": [8.54, 1.55, 3.9], "O79": [2.66, 2.94, 9.29], "O80": [6.27, 2.23, 5.59], "O81": [9.27, 2.2, 1.54], "O82": [0.21, 5.32, 8.19], "O83": [8.55, 9.76, 3.69], "O84": [9.18, 7.19, 9.13], "O85": [7.08, 11.22, 1.61], "O86": [5.12, 3.91, 3.25], "O87": [10.29, 5.37, 1.04], "O88": [3.62, 1.88, 6.47], "O89": [7.38, 3.86, 7.48], "O90": [9.89, 10.69, 1.68], "O91": [5.02, 8.71, 0.38], "O92": [1.57, 3.71, 6.96], "O93": [3.66, 5.63, 4.08], "O94": [1.4, 7.78, 9.37], "O95": [8.26, 6.88, 3.54], "O96": [2.59, 3.49, 4.71], "O97": [9.1, 9.95, 7.92], "O98": [0.3, 10.55, 9.79], "O99": [7.71, 8.2, 5.74], "O100": [4.42, 7.06, 9.39], "O101": [9.05, 7.74, 1.29], "O102": [0.27, 3.23, 10.95], "O103": [1.8, 1.01, 0.75], "O104": [1.81, 4.34, 2.19], "O105": [6.94, 6.92, 10.24], "O106": [2.96, 5.63, 8.12], "O107": [7.37, 9.47, 10.03], "O108": [9.83, 1.94, 9.12], "O109": [1.49, 0.99, 7.46], "O110": [4.17, 10.64, 2.01], "O111": [4.07, 4.28, 0.65], "O112": [4.7, 4.6, 6.67], "H113": [3.75, 9.68, 3.94]}}, "gap_in_hse06_ev": 5.51, "gap_in_r2scan_ev": 4.44, "levels": [{"charges": "+1/0", "above_valence_edge_in_hse06_ev": 4.67, "below_conduction_edge_in_hse06_ev": 0.84, "above_valence_edge_in_r2scan_ev": 4.3, "notes_on_hse06": ["Here a carrier lies mainly on the film's atoms beyond the defect's first neighbours at charge 0, in a trap that the film has anyway or that the defect made."]}, {"charges": "0/−1", "above_valence_edge_in_hse06_ev": 2.38, "below_conduction_edge_in_hse06_ev": 3.13, "above_valence_edge_in_r2scan_ev": 0.98, "notes_on_hse06": ["Here a carrier lies mainly on the film's atoms beyond the defect's first neighbours at charge 0, in a trap that the film has anyway or that the defect made."]}, {"charges": "+1/−1", "above_valence_edge_in_hse06_ev": 3.52, "below_conduction_edge_in_hse06_ev": 1.99, "above_valence_edge_in_r2scan_ev": 2.64}], "vertical_levels": [{"from_charge": "−1", "to_charge": "0", "above_valence_edge_in_hse06_ev": 0.13, "below_conduction_edge_in_hse06_ev": 5.38}], "states_in_hse06": [{"charge": "+1", "unpaired_electrons": 0, "carriers": "on or beside the defect", "lowest_of_the_charges_tried_at_fermi_levels": "below 3.52 eV", "formation_energy_in_hse06_ev": -2.99, "formation_energy_in_r2scan_ev": -2.11, "correction_included_in_hse06_ev": 0.15, "bonds_of_the_added_H": "O at 0.97 Å", "unpaired_electrons_tried_in_either_method": [0], "starts": {"HSE06": 2, "r²SCAN": 26}, "largest_force_ev_per_angstrom": 0.04, "relaxed_positions_of_atoms_that_moved_over_0.15_angstrom": {"Al18": [8.57, 11.74, 2.49], "Al22": [3.34, 4.17, 3.0], "Hf30": [9.29, 9.28, 5.95], "Hf40": [1.88, 2.03, 5.55], "O55": [8.7, 1.72, 7.0], "O76": [0.91, 1.51, 3.64], "O83": [8.54, 9.6, 3.85], "O96": [2.69, 3.57, 4.6], "O104": [1.67, 4.28, 2.24], "O111": [3.98, 4.35, 1.03], "H113": [0.07, 11.2, 5.06]}}, {"charge": "0", "unpaired_electrons": 1, "carriers": "some trapped elsewhere in the film", "formation_energy_in_hse06_ev": 1.68, "formation_energy_in_r2scan_ev": 2.2, "bonds_of_the_added_H": "O at 0.97 Å", "atoms_with_most_spin": [{"atom": "Hf33", "spin": 0.46, "from_the_added_atom_angstrom": 2.8, "bonds": "O at 1.96, O at 2.01, O at 2.08, O at 2.10, O at 2.57 Å"}, {"atom": "Al13", "spin": 0.16, "from_the_added_atom_angstrom": 3.2, "bonds": "O at 1.77, O at 1.79, O at 1.81, O at 1.82 Å"}], "other_minima": [{"uncorrected_energy_over_this_in_hse06_ev": 0.68, "unpaired_electrons": 1, "carriers": "on or beside the defect"}], "unpaired_electrons_tried_in_either_method": [1], "starts": {"HSE06": 2, "r²SCAN": 20}, "largest_force_ev_per_angstrom": 0.021, "relaxed_positions_of_atoms_that_moved_over_0.15_angstrom": {"Al11": [7.27, 8.18, 4.04], "Al18": [8.52, 11.69, 2.29], "Hf30": [9.32, 9.22, 5.9], "Hf33": [9.88, 2.8, 3.78], "Hf40": [1.84, 2.02, 5.6], "O58": [10.37, 11.04, 5.8], "O69": [10.66, 3.1, 5.61], "O76": [0.79, 1.46, 3.74], "O78": [8.43, 1.31, 3.71], "O81": [9.21, 2.2, 1.37], "O83": [8.57, 9.46, 3.83], "O92": [1.72, 3.76, 6.97], "H113": [0.08, 11.21, 5.06]}}, {"charge": "−1", "unpaired_electrons": 0, "lowest_of_the_charges_tried_at_fermi_levels": "above 3.52 eV", "formation_energy_in_hse06_ev": 4.05, "formation_energy_in_r2scan_ev": 3.18, "correction_included_in_hse06_ev": 0.14, "bonds_of_the_added_H": "Al at 1.71, Hf at 2.00 Å", "other_minima": [{"uncorrected_energy_over_this_in_hse06_ev": 2.38, "unpaired_electrons": 0, "carriers": "some trapped elsewhere in the film"}], "unpaired_electrons_tried_in_either_method": [0], "starts": {"HSE06": 2, "r²SCAN": 19}, "largest_force_ev_per_angstrom": 0.036, "relaxed_positions_of_atoms_that_moved_over_0.15_angstrom": {"Al26": [1.58, 9.54, 9.58], "Hf32": [10.43, 0.45, 7.78], "O48": [10.7, 7.97, 6.92], "O55": [8.51, 1.48, 7.17], "O60": [13.14, 9.35, 0.45], "O98": [0.22, 10.6, 10.02], "O109": [1.48, 1.15, 7.49], "H113": [1.0, 9.77, 7.98]}}]}